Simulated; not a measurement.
{"formula": "Rb3LaAc2O6", "space_group": "C2/m", "property": "Bader charges", "method": {"name": "r²SCAN, with Bader's analysis of the density", "program": "our DFT code", "known_error": "In our tests on over 100 crystals, our DFT code's and VASP's mean charges of an element differed by 0.01 e in the median, and by about 0.3 e at most, in perchlorates, where our DFT code's match a calculation with all the electrons."}, "notes": ["A Bader charge is not an oxidation state: in a salt it's usually smaller, and in an alloy it also counts how the atoms share the space.", "Our own script averages the atoms' charges, and gives any maximum of the density on a bond between two like atoms of a non-metal or metalloid to those atoms.", "The values leave out spin–orbit coupling.", "The remaining notes are on the crystal's structure and ground state.", "The gap in r²SCAN is typically 20 to 30% too narrow, by our tests.", "With spin–orbit coupling a gap in r²SCAN is usually too narrow, so it needn't be nearer the real one than the gap without."], "structure": {"cell": {"a": 6.633, "b": 11.489, "c": 6.928, "beta": 108.59}, "sites": [["Rb", "2a", 0, 0, 0], ["Rb", "4g", 0, 0.3358, 0], ["La", "2d", 0, 0.5, 0.5], ["Ac", "4h", 0, 0.1668, 0.5], ["O", "4i", 0.2361, 0, 0.6853], ["O", "8j", 0.2245, 0.3372, 0.6854]], "relaxed_in": "r²SCAN", "starting_structure": "a calculated one from the Alexandria database"}, "values": {"mean_charges_e": {"Rb": 0.8, "La": 2.05, "Ac": 2.17, "O": -1.47}, "mean_basin_volumes_Å3": {"Rb": 26.2, "La": 19.7, "Ac": 22.8, "O": 17.7}}, "ground_state": {"method": "r²SCAN", "program": "our DFT code", "energy_above_hull_meV_per_atom": 2, "magnetic_order": "none"}, "run_times": {"this_property": ["Our DFT code, r²SCAN single point with Bader charges (12 atoms, 180 k-points): 73 s on 4 vCPUs (Intel Xeon)."]}}